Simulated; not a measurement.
{"molecule": "CrCl4", "what": "How chromium tetrachloride ionises, takes up an electron and breaks into ions, in the gas", "formula": "Cl4Cr", "about": "Each species is calculated as one molecule in vacuum, in its lowest form found. Molecules are chosen to fill series, and some have never been made.", "series": ["The ions of MCl4, in the gas", "The ions of CrX4, in the gas", "The ions of CrClₙ, in the gas", "Ions by the loss of Cl from MCl4, in the gas", "Ions by the loss of X from CrX4, in the gas", "Ions by the loss of Cl from CrClₙ, in the gas"], "method": {"program": "PySCF 2.15.1, with density fitting. Our own code converges most of its orbitals, by direct minimisation, moves the atoms, and does some of its sums in a faster order.", "structures": "Relaxed in ωB97X-D3(BJ) and def2-TZVP (def2-SVP on C and H past 12 atoms), with core potentials beyond Kr, and with diffuse s and p functions for an anion. Differences of its forces gave the harmonic vibrations. Hirshfeld's charges and spins rest on spherical, spin-restricted Hartree–Fock atoms in their ground configurations, with fractional fillings.", "search": "A neutral's shapes, conformers and spins were searched with the learned potential OrbMol-v2, and then with DFT. Each ion was relaxed in its likely spins, first in def2-SVP, from the neutral's structure, from forms that the potential proposed and, with up to 8 atoms, from stretched and bent ones. It's the lowest form that any start reached, even if its bonds changed. Other isomers weren't searched for, and may lie lower.", "energies": "Differences of single points on those structures, with all electrons and scalar relativity (X2C), in x2c-TZVPPall with diffuse s, p and d functions (on H, x2c-TZVPall with a diffuse s). Each electronic state is the lowest found in ωB97X-D3(BJ), and the other methods start from it. Open shells are unrestricted, and so is a singlet where that was found to lower it. The main method is ωB97M-V, whose VV10 term is added after convergence, and B2GP-PLYP is a double hybrid. Each species has the spin that is lowest in ωB97M-V, unless all three other functionals put another lower. PBE0, and r²SCAN more so, tend to spread a hole or an extra electron too widely, which makes such ions too stable. An anion counts only if it holds its electron, in ωB97M-V and at its own structure, since the energy of one that doesn't depends on the basis.", "CCSD(T)": "On BHandHLYP's determinant of the same state, in x2c-QZVPPall with diffuse s to f functions (on H, x2c-TZVPPall with diffuse s and p). The empty orbitals are cut to the natural ones with fillings over about 10⁻⁴, and MP2 adds the rest. The valence is correlated, with the outer core of groups 1 to 12 and the filled d shell of groups 13 and 14. It isn't extrapolated to a complete basis.", "shared_terms": "Every method's value includes the same spin–orbit shift, from two-component X2C with Boettger's screening, in a split-valence basis, with 30% exact and 70% non-collinear Slater exchange, whose spin part is scaled where a transition metal's spin would otherwise change. In tests that scaling itself lowered a state by up to 0.14 eV (2% of an ionisation energy), and which states had it isn't recorded. The shift can also miss much of a degenerate level's lowering, which matters most in small radicals of heavy metals. Adiabatic values and thresholds are for 0 K, with the same unscaled zero-point energies. Vertical ones have none. An affinity is positive where the anion lies below the neutral.", "neutrals_whose_search_was_refined_in_PBE0-D3(BJ)_in_dft": ["CrCl4", "CrCl3"]}, "checks_against_measurements": ["On 24 measured vertical ionisation energies of transition metals' compounds (d⁰ and d¹⁰ halides and oxides, metallocenes and two carbonyls), ωB97M-V is off by a mean of 0.22 eV (2.3%), which passes the limit of 5% that was set beforehand, as do its trends. It had no case like this one, so this counts as unchecked.", "On 23 measured adiabatic ionisation energies of transition metals' compounds (small oxides, carbonyls, Cp compounds and three monofluorides), ωB97M-V is off by a mean of 0.22 eV (2.9%), which passes the limit of 5% that was set beforehand, as do its trends. It had no case like this one, so this counts as unchecked.", "On 36 measured adiabatic electron affinities of transition metals' compounds (mostly oxides and carbonyls, with only two halides), ωB97M-V is off by a mean of 0.20 eV (9.8%), which passes the limit of 12% that was set beforehand, as do its trends. It had no case like this one, so this counts as unchecked.", "On 14 measured vertical detachment energies (two thirds of them of metal halides' closed-shell anions), ωB97M-V is off by a mean of 0.13 eV (2.7%), but that is too few to judge. It gave no value for 1 more. Its mean signed error is -2.0%, and its largest is 0.22 eV. Its differences between related molecules are 17% off, and 5 of the 5 that are clearly not zero have the right sign. The other methods' mean errors are PBE0-D3(BJ) 11.1% on 14, r²SCAN-D4 15.0% on 14, B2GP-PLYP-D3(BJ) 5.4% on 14, CCSD(T) 1.2% on 14.", "On 16 measured thresholds of dissociative ionisation (of halomethanes, three hydrides and three carbonyls), ωB97M-V is off by a mean of 0.25 eV (2.1%), which passes the limit of 3% that was set beforehand, as do its trends. It had no case like this one, so this counts as unchecked.", "Vertical affinities and the other thresholds have no check of their own."], "check_of_the_search": "120 of these molecules, of up to 25 atoms, were drawn at random and calculated again from other starts, with twice the search. Of 63 main-group ones, 59 kept their ionisation energies and adiabatic affinity within 0.05 eV (about 0.5% of an ionisation energy), and in 1 a value changed by over 0.2 eV or only one search found the ion. Of 57 with a transition metal, 54 kept their ionisation energies and adiabatic affinity within 0.05 eV (about 0.5% of an ionisation energy), and in none a value changed by over 0.2 eV or only one search found the ion.", "check_in_a_second_code": "Psi4 1.11 repeated ωB97M-V's single points for 56 small molecules drawn at random, from its own first guess and with no search for the electronic state. Of 99 adiabatic ionisation energies and affinities, 88 agree within 0.02 eV (about 0.2% of an ionisation energy, or 1% of an affinity), and 9 differ by over 0.1 eV. In 8 of those Psi4's total energies are the higher, as they would be if it stopped in a higher state. The median difference is 0.3 meV. ", "doubts": ["Some of these results are doubtful; see the notes after them."], "ionisation": {"vertical_ionisation_energy": {"eV": {"ωB97M-V": 10.78, "PBE0-D3(BJ)": 10.47, "r²SCAN-D4": 9.9, "B2GP-PLYP-D3(BJ)": 10.36, "CCSD(T)": 10.17}, "agreement": "They agree on its sign, and span 0.88 eV (8% of ωB97M-V's).", "of_which_eV": {"spin–orbit": 0.0}}, "adiabatic_ionisation_energy": {"eV": {"ωB97M-V": 10.6, "PBE0-D3(BJ)": 10.33, "r²SCAN-D4": 9.86, "B2GP-PLYP-D3(BJ)": 9.62, "CCSD(T)": 9.99}, "agreement": "They agree on its sign, and span 0.98 eV (9% of ωB97M-V's).", "of_which_eV": {"zero-point": 0.02, "spin–orbit": 0.0}}, "the_ion's_relaxation_from_the_neutral's_structure_in_ωB97M-V_eV": -0.2, "the_orbital_that_is_emptied_in_ωB97M-V": {"percent_on": {"Cr 3d": 51, "Cl 3p": 45}, "rms_radius_Å": 1.6, "without_that_electron_it_is_a": "doublet"}}, "attachment": {"vertical_electron_affinity": {"eV": {"ωB97M-V": 3.54, "PBE0-D3(BJ)": 3.29, "r²SCAN-D4": 2.86, "B2GP-PLYP-D3(BJ)": 2.96, "CCSD(T)": 3.26}, "agreement": "They agree on its sign, and span 0.68 eV (19% of ωB97M-V's).", "of_which_eV": {"spin–orbit": 0.0}}, "adiabatic_electron_affinity": {"eV": {"ωB97M-V": 4.32, "PBE0-D3(BJ)": 4.02, "r²SCAN-D4": 3.59, "B2GP-PLYP-D3(BJ)": 3.69, "CCSD(T)": 3.93}, "agreement": "They agree on its sign, and span 0.73 eV (17% of ωB97M-V's).", "of_which_eV": {"zero-point": 0.03, "spin–orbit": 0.0}}, "anion's_vertical_detachment_energy": {"eV": {"ωB97M-V": 4.96, "PBE0-D3(BJ)": 4.64, "r²SCAN-D4": 4.13, "B2GP-PLYP-D3(BJ)": 4.4, "CCSD(T)": 4.62}, "agreement": "They agree on its sign, and span 0.83 eV (17% of ωB97M-V's).", "of_which_eV": {"spin–orbit": 0.0}}, "the_ion's_relaxation_from_the_neutral's_structure_in_ωB97M-V_eV": -0.74, "the_extra_electron's_orbital_in_the_relaxed_anion_in_ωB97M-V": {"percent_on": {"Cr 3d": 56, "Cl 3p": 40}, "rms_radius_Å": 1.7, "without_that_electron_it_is_a": "triplet"}}, "breaking": {"a_threshold_is": "The least energy that an electron has to bring, for two parts at rest in their lowest forms. An ion can appear later than that, since no barrier or rate of breaking is calculated, and attachment happens only at the molecule's resonances, which aren't calculated either. A negative threshold means that the step gives out energy. To break a bond into neutrals or an ion pair, an electron usually has to excite the molecule first, which can take several eV more than the energy given. Only the breaks that are listed were calculated, and another, such as one within a ligand or the loss of H2 or HX, may need less.", "breaks": [{"parts": [{"species": "CrCl3", "name": "chromium trichloride", "spins": {"CrCl3": "quartet", "CrCl3⁺": "triplet", "CrCl3⁻": "quintet"}, "in_ωB97M-V_eV": {"adiabatic ionisation energy": 10.45, "adiabatic electron affinity": 3.85}}, {"species": "Cl", "name": "chlorine atom", "spins": {"Cl": "doublet", "Cl⁺": "triplet", "Cl⁻": "singlet"}, "in_ωB97M-V_eV": {"adiabatic ionisation energy": 12.99, "adiabatic electron affinity": 3.59}}], "thresholds": [{"bond dissociation energy at 0 K": "CrCl4 → CrCl3 + Cl", "eV": {"ωB97M-V": 2.26, "PBE0-D3(BJ)": 2.41, "r²SCAN-D4": 2.98, "B2GP-PLYP-D3(BJ)": 2.79, "CCSD(T)": 2.57}, "agreement": "They agree on its sign, and span 0.72 eV (32% of ωB97M-V's).", "of_which_eV": {"zero-point": -0.06, "spin–orbit": -0.04}}, {"dissociative ionisation": "e⁻ + CrCl4 → CrCl3⁺ + Cl + 2 e⁻", "eV": {"ωB97M-V": 12.72, "PBE0-D3(BJ)": 12.65, "r²SCAN-D4": 12.73, "B2GP-PLYP-D3(BJ)": 12.65, "CCSD(T)": 12.62}, "agreement": "They agree on its sign, and span 0.11 eV (1% of ωB97M-V's).", "of_which_eV": {"zero-point": -0.05, "spin–orbit": -0.04}, "dissociation_energy_of_CrCl4⁺_into_these_in_ωB97M-V_eV": 2.12}, {"dissociative ionisation": "e⁻ + CrCl4 → CrCl3 + Cl⁺ + 2 e⁻", "eV": {"ωB97M-V": 15.25, "PBE0-D3(BJ)": 15.38, "r²SCAN-D4": 16.0, "B2GP-PLYP-D3(BJ)": 15.67, "CCSD(T)": 15.47}, "agreement": "They agree on its sign, and span 0.75 eV (5% of ωB97M-V's).", "of_which_eV": {"zero-point": -0.06, "spin–orbit": -0.01}, "dissociation_energy_of_CrCl4⁺_into_these_in_ωB97M-V_eV": 4.65}, {"dissociative attachment": "e⁻ + CrCl4 → CrCl3⁻ + Cl", "eV": {"ωB97M-V": -1.58, "PBE0-D3(BJ)": -1.19, "r²SCAN-D4": -0.31, "B2GP-PLYP-D3(BJ)": -0.95, "CCSD(T)": -1.13}, "agreement": "They agree on its sign, and span 1.27 eV (80% of ωB97M-V's).", "of_which_eV": {"zero-point": -0.08, "spin–orbit": -0.04}, "dissociation_energy_of_CrCl4⁻_into_these_in_ωB97M-V_eV": 2.74}, {"dissociative attachment": "e⁻ + CrCl4 → CrCl3 + Cl⁻", "eV": {"ωB97M-V": -1.32, "PBE0-D3(BJ)": -1.11, "r²SCAN-D4": -0.59, "B2GP-PLYP-D3(BJ)": -0.72, "CCSD(T)": -0.95}, "agreement": "They agree on its sign, and span 0.73 eV (55% of ωB97M-V's).", "of_which_eV": {"zero-point": -0.06, "spin–orbit": 0.0}, "dissociation_energy_of_CrCl4⁻_into_these_in_ωB97M-V_eV": 3.0}, {"ion pair": "e⁻ + CrCl4 → CrCl3⁺ + Cl⁻ + e⁻", "eV": {"ωB97M-V": 9.13, "PBE0-D3(BJ)": 9.13, "r²SCAN-D4": 9.15, "B2GP-PLYP-D3(BJ)": 9.14, "CCSD(T)": 9.1}, "agreement": "They agree on its sign, and span 0.05 eV (1% of ωB97M-V's).", "of_which_eV": {"zero-point": -0.05, "spin–orbit": 0.0}}]}], "notes": ["In ωB97M-V the lowest dissociative ionisation here is e⁻ + CrCl4 → CrCl3⁺ + Cl + 2 e⁻, at 12.72 eV. It's the lowest in the other methods too.", "In ωB97M-V the lowest dissociative attachment here is e⁻ + CrCl4 → CrCl3⁻ + Cl, at -1.58 eV. Another is lower in r²SCAN-D4."]}, "structures": [{"species": "CrCl4", "spin": "triplet", "⟨S²⟩_in_ωB97M-V": 2.04, "spins_relaxed": ["singlet", "triplet"], "in_ωB97X-D3(BJ)": {"parts": [{"part": "Cr", "count": 1, "Hirshfeld_charge_e": 0.52, "Hirshfeld_spin": 1.88}, {"part": "Cl", "count": 4, "distances_Å": {"Cr–Cl": 2.091}, "Hirshfeld_charge_e": -0.13, "Hirshfeld_spin": 0.03}], "angles_degrees": {"Cl–Cr–Cl": [109, 110]}, "zero_point_energy_eV": 0.161, "harmonic_wavenumbers_cm⁻¹": "122 122 136 136 137 408 511 512 512", "atoms_Å": "Cr 0.000 0.000 0.000; Cl -1.404 -0.880 -1.276; Cl 1.857 0.085 -0.957; Cl -0.619 1.935 0.494; Cl 0.169 -1.143 1.743"}}, {"species": "CrCl4⁺", "spin": "doublet", "⟨S²⟩_in_ωB97M-V": 0.78, "spins_relaxed": ["doublet", "quartet"], "electronic_energies_of_other_low_spins_over_this_one_eV": {"quartet": {"ωB97M-V": 0.56, "PBE0-D3(BJ)": 0.64, "r²SCAN-D4": 1.08, "B2GP-PLYP-D3(BJ)": 1.5}}, "starts_relaxed": {"by the learned potential": 40, "by DFT": 16}, "in_ωB97X-D3(BJ)": {"parts": [{"part": "Cr", "count": 1, "Hirshfeld_charge_e": 0.61, "Hirshfeld_spin": 1.01}, {"part": "Cl", "count": 4, "distances_Å": {"Cr–Cl": 2.022}, "Hirshfeld_charge_e": 0.1, "Hirshfeld_spin": 0.0}], "angles_degrees": {"Cl–Cr–Cl": [108, 110]}, "zero_point_energy_eV": 0.182, "harmonic_wavenumbers_cm⁻¹": "115 148 149 155 182 456 566 568 598", "atoms_Å": "Cr 0.000 0.000 0.000; Cl -1.364 -0.836 -1.236; Cl 1.780 0.027 -0.959; Cl -0.566 1.880 0.485; Cl 0.150 -1.071 1.708"}}, {"species": "CrCl4⁻", "spin": "quartet", "⟨S²⟩_in_ωB97M-V": 3.79, "spins_relaxed": ["doublet", "quartet"], "starts_relaxed": {"by the learned potential": 40, "by DFT": 10}, "in_ωB97X-D3(BJ)": {"parts": [{"part": "Cr", "count": 1, "Hirshfeld_charge_e": 0.42, "Hirshfeld_spin": 2.76}, {"part": "Cl", "count": 2, "distances_Å": {"Cr–Cl": 2.24}, "Hirshfeld_charge_e": -0.38, "Hirshfeld_spin": 0.07}, {"part": "Cl", "count": 2, "distances_Å": {"Cr–Cl": 2.193}, "Hirshfeld_charge_e": -0.33, "Hirshfeld_spin": 0.05}], "angles_degrees": {"Cl–Cr–Cl": [104, 108, 131]}, "zero_point_energy_eV": 0.128, "harmonic_wavenumbers_cm⁻¹": "65 82 104 126 129 325 401 401 433", "atoms_Å": "Cr 0.000 0.000 0.000; Cl -1.754 -0.896 -1.066; Cl 2.130 0.279 -0.635; Cl -0.666 2.021 0.530; Cl 0.143 -1.157 1.857"}}], "notes_on_the_results": {"doubts": ["ωB97M-V is 0.61 eV from CCSD(T) for the vertical ionisation energy (and over 0.35 eV for the adiabatic electron affinity, the adiabatic ionisation energy and 2 thresholds), so the main value is unsure.", "CCSD(T) is unsure, since its triples move it by 1.37 eV for e⁻ + CrCl4 → CrCl3⁻ + Cl (and over 0.6 eV for the vertical electron affinity, the adiabatic electron affinity, the anion's vertical detachment energy, the adiabatic ionisation energy, the vertical ionisation energy and 3 more thresholds).", "In the reference determinant of B2GP-PLYP-D3(BJ), CrCl4⁺ is a mixture of spins (⟨S²⟩ is 0.99, against 0.75 for a pure doublet), which makes B2GP-PLYP-D3(BJ) less sure.", "In the reference determinant of B2GP-PLYP-D3(BJ), CrCl3⁺ is a mixture of spins (⟨S²⟩ is 2.20, against 2.00 for a pure triplet), which makes B2GP-PLYP-D3(BJ) less sure.", "In the reference determinant of CCSD(T), CrCl4⁺ at the neutral's structure is a mixture of spins (⟨S²⟩ is 1.04, against 0.75 for a pure doublet), which makes CCSD(T) and B2GP-PLYP-D3(BJ) less sure.", "In the reference determinant of CCSD(T), CrCl4 at the anion's structure is a mixture of spins (⟨S²⟩ is 2.19, against 2.00 for a pure triplet), which makes CCSD(T) and B2GP-PLYP-D3(BJ) less sure."]}, "run_times": ["ωB97X-D3(BJ) relaxations of a neutral species, with its vibrations, and its single points in four functionals and with spin–orbit coupling, and its ions at that structure, its Hartree–Fock orbitals and its dipole in small fields, in PySCF, 3 runs (1 to 5 atoms): 20 to 1,569 s each on 4 vCPUs (AMD EPYC).", "CCSD(T) in a quadruple-zeta basis, in PySCF, 12 runs (4 to 5 atoms): 724 to 4,794 s each on 16 vCPUs (AMD EPYC, Intel Xeon).", "search over the ions' shapes, conformers and spins, with the learned potential OrbMol-v2, 2 runs (4 to 5 atoms): 20 to 28 s each on 4 vCPUs (AMD EPYC).", "ωB97X-D3(BJ) relaxations of a cation, with its vibrations, and its single points in four functionals and with spin–orbit coupling, in PySCF, 3 runs (1 to 5 atoms): 14 to 2,258 s each on 4 vCPUs (AMD EPYC, Intel Xeon).", "ωB97X-D3(BJ) relaxations of an anion, with its vibrations, and its single points in four functionals and with spin–orbit coupling, in PySCF, 3 runs (1 to 5 atoms): 13 to 1,583 s each on 4 vCPUs (AMD EPYC, Intel Xeon).", "CCSD(T) in a quadruple-zeta basis, in PySCF, 3 runs (1 atoms): 6 to 10 s each on 4 vCPUs (AMD EPYC)."]}